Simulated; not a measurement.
{"material": "amorphous SiO₂/largely crystalline HfO₂ with an oxide layer of 75% Zr and 25% Ta", "family": "dipole layers between amorphous silica and largely crystalline hafnia", "design": {"dopant": "Zr", "codopant": "Ta", "share": 25}, "added_cations_1e14_per_cm2": {"Ta": 1.81, "Zr": 5.44}, "method": "Learned potentials made this structure. NEP89 quenched the two films, and PET-MAD relaxed them, and then, with every mass set to 25 u, melted the middle of the stack at 5000 K, held it at 3200 K for 4.5 ps, cooled it to 1400 K in 9 ps and then to 100 K, and relaxed it. r²SCAN at 500 eV (PAW, Γ point, dipole correction) then relaxed it for up to 12 steps, towards 0.12 eV/Å. Atoms tagged 0 stayed where the potentials put them, and those tagged 2 moved as one body. The undoped stacks' and crystalline oxides' values were calculated beforehand in the DFT code, with the same PAW files. A threshold shift is the vacuum step of a blank, which is the same stack with a layer of HfO₂, less this stack's.", "check_against_measurements": "This method missed its check: for six elements, differences between mean shifts were 0.32 V off, where 0.25 was allowed and predicting no change gives 0.44. That supports a large change's direction, and not its size. The other quantities are unchecked. No measured shift was compared for Zr.", "limits": "There is no silicon channel, gate metal or fixed charge, and the layer was put at the interface by hand. The potentials have no explicit long-range electrostatics. PET-MAD's energies favour large dipoles more than r²SCAN's do, so it probably exaggerates differences between layers. The slab's free faces can set its gap. The melt's height is fixed by an assumed volume for each oxide, which the added thickness mostly repeats.", "note": "This is one small glass. Its step scatters from glass to glass by 0.6 to 1.2 V, depending on the layer, so only the mean of many is a prediction. A state's shares are as the DFT code divides it among the atoms, and another division would give other shares.", "zero_of_the_shifts": "The blank only adds HfO₂ to HfO₂, which should shift nothing, yet its vacuum step lies 0.26 ± 0.05 V from that of the stack with no layer, for an unknown cause. So the zero of these shifts is unsure by about that much, and those from the blank were mostly more negative than the measured ones. This layer's mean shift is negative from the blank and positive from the stack with no layer, so the calculation doesn't show which way it moves a threshold.", "threshold_shift_of_all_cells_V": {"mean": -0.126, "standard_error": 0.059, "cells": 127, "mean_from_the_stack_with_no_layer": 0.139}, "r2SCAN": {"vacuum_step_hafnia_less_silica_eV": -0.314, "slab_gap_eV": 3.954, "highest_filled_state_shares": {"Si": 0.0, "O": 0.95, "Hf": 0.05, "Zr": 0.0, "Ta": 0.0}, "lowest_empty_state_shares": {"Si": 0.0, "O": 0.34, "Hf": 0.1, "Zr": 0.1, "Ta": 0.45}, "threshold_shift_V": -1.618, "largest_force_left_eV_per_angstrom": 0.118, "dopants": {"Ta": {"effective_coordination_number": 4.52, "oxygen_bond_angstrom": 1.9, "share_of_its_oxygens_on_Si": 0.4, "share_of_its_oxygens_on_Hf": 0.3}, "Zr": {"effective_coordination_number": 4.84, "oxygen_bond_angstrom": 2.043, "share_of_its_oxygens_on_Si": 0.45, "share_of_its_oxygens_on_Hf": 0.27}}, "Si_O_Si_bridges": 40, "oxygens_on_one_Si": 15, "O_O_bonds": 0}, "structure_from_the_learned_potentials": {"cell_angstrom": [10.5, 10.5, 29.0], "elements": "Si O O O O Si Si O O O Si O Si O O Si Si O Si Si O O O O O O O Si O O Si O O O O O O O Si O Si Si O O Si O Si O O O O Si O O O O Si O O O Si O O Si O O Si O O Si Si Si O Hf Hf O O O O O O O O Hf O Hf O O O O O Hf O Hf O Hf O O O O O Hf Hf O O Hf Hf O O O O O Hf Hf O O O O Hf Hf O O O O Hf Hf O O O O Hf Hf O O Hf Hf O Hf Hf O O O Hf O O O O O Zr O O O O O O Zr O Zr O Zr O Zr Ta O O O Ta O Zr", "tags": "0000010110110111001010101011001011000011011001010110110111100001101001002212221211111122212121211221211122121112221111221221121112222221122122111111111111111111111111111", "positions_angstrom": [[2.89, 8.423, 5.634], [7.888, 6.806, 5.982], [8.286, 2.009, 6.961], [9.665, 8.575, 5.486], [4.387, 8.602, 5.059], [8.969, 5.579, 13.532], [6.776, 9.222, 8.516], [5.126, 5.027, 13.163], [8.663, 2.91, 16.55], [8.072, 8.752, 7.652], [7.243, 9.709, 16.724], [10.291, 6.231, 10.358], [1.938, 3.24, 6.701], [6.164, 2.418, 10.379], [7.242, 8.711, 18.042], [9.528, 5.02, 9.615], [1.843, 8.073, 8.175], [3.144, 2.26, 6.222], [6.461, 8.585, 11.528], [1.388, 6.0, 6.176], [1.454, 1.183, 10.275], [4.971, 0.527, 5.469], [8.607, 5.915, 20.16], [1.742, 9.541, 5.277], [0.242, 3.682, 9.895], [8.966, 5.626, 8.171], [9.595, 7.098, 13.71], [7.987, 3.903, 15.539], [0.643, 9.047, 7.634], [0.4, 2.81, 6.397], [0.024, 1.835, 9.975], [2.182, 4.626, 5.938], [2.681, 1.137, 12.54], [7.566, 3.13, 14.152], [7.006, 9.18, 5.224], [5.868, 2.868, 5.913], [1.496, 6.551, 7.708], [10.315, 5.756, 5.879], [2.877, 1.505, 11.02], [6.575, 8.343, 9.872], [8.16, 8.385, 6.058], [5.498, 1.23, 9.476], [8.308, 4.159, 10.187], [10.125, 0.452, 6.006], [8.85, 5.644, 6.547], [2.921, 3.135, 10.754], [0.329, 9.528, 6.096], [1.811, 8.034, 9.776], [4.987, 1.571, 7.973], [9.721, 4.326, 12.821], [2.243, 5.506, 10.166], [9.874, 1.693, 6.978], [9.443, 1.69, 11.112], [6.736, 0.2, 9.248], [2.157, 7.042, 5.199], [5.978, 5.042, 10.629], [6.071, 5.747, 12.122], [0.149, 9.398, 13.794], [7.959, 8.595, 12.205], [5.635, 9.435, 7.389], [4.702, 1.822, 6.38], [6.578, 3.609, 8.275], [3.113, 8.473, 7.251], [1.345, 6.754, 10.693], [7.257, 0.613, 17.592], [1.97, 3.516, 8.286], [1.972, 3.992, 9.803], [10.328, 1.296, 8.463], [8.047, 4.34, 6.083], [6.726, 3.841, 9.872], [7.188, 3.207, 6.805], [5.518, 9.542, 5.776], [3.43, 2.08, 22.113], [10.429, 0.61, 23.507], [1.558, 7.24, 18.702], [6.925, 2.08, 22.118], [5.174, 4.567, 23.883], [5.18, 7.008, 23.934], [5.228, 8.722, 20.279], [5.181, 9.817, 23.88], [1.265, 5.715, 15.027], [10.331, 6.118, 18.285], [8.647, 8.622, 20.274], [3.557, 9.814, 19.657], [3.809, 0.227, 17.684], [10.4, 4.786, 19.852], [10.426, 4.608, 21.926], [10.424, 7.331, 22.121], [10.435, 9.859, 21.922], [10.421, 8.566, 18.376], [1.682, 9.814, 23.877], [3.888, 9.151, 16.344], [3.427, 4.608, 21.928], [3.344, 4.568, 19.741], [10.427, 2.082, 22.12], [6.895, 4.612, 19.779], [1.707, 8.635, 20.276], [3.428, 7.329, 22.124], [8.675, 4.567, 23.882], [6.757, 3.086, 18.45], [6.932, 7.327, 22.115], [1.535, 2.113, 18.446], [8.725, 7.285, 18.709], [5.129, 7.476, 16.429], [1.682, 1.756, 23.93], [3.43, 0.61, 23.505], [5.18, 1.853, 17.872], [8.674, 7.012, 23.941], [3.638, 0.084, 14.8], [3.026, 3.339, 14.412], [8.635, 3.408, 20.187], [3.434, 9.854, 21.923], [6.928, 5.861, 23.51], [8.676, 3.197, 22.409], [5.142, 3.69, 20.4], [3.176, 8.378, 18.175], [8.86, 5.196, 15.118], [1.677, 3.357, 20.219], [6.927, 0.612, 23.509], [8.677, 8.447, 22.406], [10.448, 3.385, 18.413], [1.675, 4.564, 23.882], [8.682, 9.82, 23.874], [4.97, 5.642, 18.879], [8.725, 2.153, 18.418], [1.677, 8.445, 22.406], [1.713, 2.429, 16.419], [8.595, 0.642, 19.916], [3.532, 2.966, 18.376], [5.175, 1.76, 23.936], [5.177, 3.2, 22.408], [5.181, 8.445, 22.407], [1.671, 7.006, 23.936], [6.928, 9.857, 21.925], [10.423, 5.86, 23.512], [6.912, 9.966, 19.812], [1.676, 5.931, 20.219], [1.678, 3.198, 22.406], [3.425, 5.859, 23.513], [6.54, 4.581, 15.904], [8.676, 1.76, 23.936], [6.929, 4.605, 21.927], [10.454, 10.047, 19.742], [8.397, 9.13, 15.711], [4.209, 4.847, 16.098], [4.135, 0.8, 10.271], [1.629, 7.108, 12.206], [0.228, 1.837, 13.989], [2.231, 4.442, 16.124], [2.379, 8.288, 15.416], [7.299, 5.916, 17.993], [10.382, 0.88, 18.169], [5.341, 2.006, 15.896], [5.317, 0.692, 19.625], [5.698, 9.826, 12.238], [2.16, 1.564, 14.437], [2.417, 5.429, 17.916], [5.519, 0.415, 13.929], [7.59, 5.767, 12.696], [1.157, 7.466, 14.102], [5.922, 9.779, 15.768], [5.126, 3.573, 14.518], [5.55, 5.853, 17.088], [1.858, 0.569, 19.726], [8.067, 0.424, 13.639], [5.244, 2.102, 13.158], [8.84, 9.212, 13.812], [5.616, 7.28, 11.963], [9.158, 2.35, 13.047]]}, "structure_after_r2SCAN": {"cell_angstrom": [10.5, 10.5, 29.0], "elements": "Si O O O O Si Si O O O Si O Si O O Si Si O Si Si O O O O O O O Si O O Si O O O O O O O Si O Si Si O O Si O Si O O O O Si O O O O Si O O O Si O O Si O O Si O O Si Si Si O Hf Hf O O O O O O O O Hf O Hf O O O O O Hf O Hf O Hf O O O O O Hf Hf O O Hf Hf O O O O O Hf Hf O O O O Hf Hf O O O O Hf Hf O O O O Hf Hf O O Hf Hf O Hf Hf O O O Hf O O O O O Zr O O O O O O Zr O Zr O Zr O Zr Ta O O O Ta O Zr", "tags": "0000010110110111001010101011001011000011011001010110110111100001101001002212221211111122212121211221211122121112221111221221121112222221122122111111111111111111111111111", "positions_angstrom": [[2.89, 8.423, 5.634], [7.888, 6.806, 5.982], [8.286, 2.009, 6.961], [9.665, 8.575, 5.486], [4.387, 8.602, 5.059], [8.787, 5.24, 13.52], [6.776, 9.222, 8.516], [4.926, 4.774, 13.081], [8.464, 2.415, 16.336], [8.072, 8.752, 7.652], [7.058, 9.194, 16.531], [10.324, 6.174, 10.338], [1.938, 3.24, 6.701], [6.201, 2.353, 10.373], [7.054, 8.174, 17.821], [9.532, 4.985, 9.604], [1.843, 8.073, 8.175], [3.144, 2.26, 6.222], [6.379, 8.364, 11.439], [1.388, 6.0, 6.176], [1.436, 1.12, 10.226], [4.971, 0.527, 5.469], [8.418, 5.325, 19.956], [1.742, 9.541, 5.277], [0.24, 3.613, 9.921], [8.966, 5.626, 8.171], [9.456, 6.741, 13.668], [7.77, 3.483, 15.418], [0.643, 9.047, 7.634], [0.4, 2.81, 6.397], [0.01, 1.784, 9.972], [2.182, 4.626, 5.938], [2.635, 0.807, 12.426], [7.355, 2.796, 13.987], [7.006, 9.18, 5.224], [5.868, 2.868, 5.913], [1.496, 6.551, 7.708], [10.315, 5.756, 5.879], [2.865, 1.373, 10.982], [6.486, 8.252, 9.783], [8.16, 8.385, 6.058], [5.505, 1.19, 9.466], [8.303, 4.144, 10.17], [10.125, 0.452, 6.006], [8.85, 5.644, 6.547], [2.901, 3.021, 10.782], [0.329, 9.528, 6.096], [1.833, 7.988, 9.776], [4.987, 1.571, 7.973], [9.539, 4.015, 12.781], [2.274, 5.425, 10.136], [9.874, 1.693, 6.978], [9.35, 1.55, 11.0], [6.758, 0.174, 9.251], [2.157, 7.042, 5.199], [5.895, 4.934, 10.582], [5.908, 5.55, 12.108], [0.064, 9.06, 13.67], [7.894, 8.286, 12.059], [5.635, 9.435, 7.389], [4.702, 1.822, 6.38], [6.578, 3.609, 8.275], [3.113, 8.473, 7.251], [1.384, 6.679, 10.656], [7.077, 0.106, 17.354], [1.97, 3.516, 8.286], [1.975, 3.904, 9.827], [10.328, 1.296, 8.463], [8.047, 4.34, 6.083], [6.731, 3.785, 9.864], [7.188, 3.207, 6.805], [5.518, 9.542, 5.776], [3.22, 1.459, 21.896], [10.219, -0.011, 23.289], [1.359, 6.683, 18.494], [6.715, 1.459, 21.901], [4.964, 3.946, 23.666], [4.97, 6.387, 23.717], [5.03, 8.132, 20.065], [4.971, 9.196, 23.662], [1.106, 5.255, 14.838], [10.135, 5.545, 18.082], [8.434, 8.029, 20.058], [3.361, 9.236, 19.481], [3.57, -0.284, 17.486], [10.206, 4.203, 19.64], [10.216, 3.987, 21.709], [10.214, 6.71, 21.904], [10.224, 9.238, 21.705], [10.215, 8.0, 18.158], [1.472, 9.193, 23.66], [3.691, 8.652, 16.198], [3.217, 3.987, 21.71], [3.142, 3.99, 19.551], [10.217, 1.461, 21.903], [6.685, 4.037, 19.58], [1.484, 8.045, 20.065], [3.218, 6.708, 21.906], [8.465, 3.946, 23.664], [6.552, 2.539, 18.225], [6.722, 6.706, 21.898], [1.347, 1.519, 18.252], [8.526, 6.696, 18.505], [4.916, 6.977, 16.245], [1.472, 1.135, 23.712], [3.22, -0.011, 23.287], [4.982, 1.32, 17.677], [8.463, 6.391, 23.724], [3.436, -0.449, 14.62], [2.841, 2.867, 14.271], [8.427, 2.816, 19.958], [3.224, 9.233, 21.706], [6.718, 5.24, 23.293], [8.466, 2.576, 22.191], [4.937, 3.077, 20.174], [3.015, 7.821, 18.022], [8.631, 4.82, 15.092], [1.479, 2.762, 20.0], [6.716, -0.009, 23.292], [8.467, 7.826, 22.189], [10.269, 2.809, 18.19], [1.465, 3.943, 23.665], [8.471, 9.199, 23.657], [4.748, 5.096, 18.738], [8.536, 1.591, 18.199], [1.467, 7.824, 22.188], [1.529, 1.886, 16.227], [8.386, 0.058, 19.689], [3.336, 2.416, 18.155], [4.965, 1.139, 23.719], [4.966, 2.578, 22.191], [4.97, 7.824, 22.19], [1.461, 6.385, 23.718], [6.718, 9.236, 21.708], [10.213, 5.239, 23.294], [6.714, 9.377, 19.624], [1.47, 5.352, 20.006], [1.468, 2.577, 22.189], [3.214, 5.238, 23.296], [6.305, 4.104, 15.779], [8.465, 1.139, 23.718], [6.719, 3.984, 21.71], [10.244, 9.462, 19.533], [8.248, 8.69, 15.534], [3.983, 4.354, 15.954], [4.134, 0.725, 10.206], [1.655, 6.956, 12.182], [0.092, 1.464, 13.8], [2.0, 3.93, 15.945], [2.043, 7.874, 15.473], [7.064, 5.38, 17.836], [10.186, 0.307, 17.964], [5.14, 1.522, 15.666], [5.128, 0.101, 19.382], [5.646, 9.612, 12.131], [1.974, 1.068, 14.308], [2.222, 4.887, 17.721], [5.293, 0.079, 13.865], [7.403, 5.505, 12.722], [0.992, 7.069, 14.044], [5.733, 9.274, 15.589], [4.924, 3.201, 14.326], [5.3, 5.362, 16.949], [1.649, -0.021, 19.528], [8.014, 0.101, 13.533], [5.084, 1.75, 12.992], [8.754, 8.886, 13.68], [5.496, 7.09, 11.906], [8.985, 2.006, 12.954]]}, "run_times": ["melt and quench of 2 cells with the learned potential PET-MAD, 64 runs (169 atoms): 3,575 to 5,745 s each on 4 vCPUs (AMD EPYC).", "r²SCAN relaxation, 128 runs (169 atoms): 101 to 1,097 s each on 16 vCPUs (AMD EPYC, Intel Xeon).", "HSE06 single point, 4 runs (169 atoms): 649 to 826 s each on 16 vCPUs (AMD EPYC, Intel Xeon)."]}